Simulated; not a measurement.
{"formula": "AcHBrCl", "space_group": "R3m", "property": "band gap", "method": {"name": "HSE06, without phonons or spin–orbit coupling, but for the values that name the coupling", "program": "dft"}, "notes": ["HSE06's band edges were sought on its k-mesh, at points where the ground state's bands lie at or near their edges, and where its own levels pointed to a narrower gap. So a place that symmetry doesn't fix is usually taken from those bands, and is only rough.", "The change that spin–orbit coupling makes to the gap is from HSE06 made self-consistent with it.", "Coordinates of k are in the reciprocal axes of the conventional cell."], "values": {"band_gap_eV": 5.52, "gap_type": "indirect", "valence_top_at": "near k = (0, 0.22, 0.22)", "conduction_bottom_at": "zone-boundary point k = (0, 0, 1.5)", "least_direct_gap_eV": 5.61, "least_direct_gap_at": "zone-boundary point k = (0, 0, 1.5)", "band_gap_with_spin_orbit_eV": 5.41, "least_direct_gap_with_spin_orbit_eV": 5.59}, "structure": {"cell": {"a": 4.258, "c": 19.942}, "sites": [["Ac", "3a", 0, 0, 0], ["H", "3a", 0, 0, 0.3342], ["Br", "3a", 0, 0, 0.7675], ["Cl", "3a", 0, 0, 0.5786]], "relaxed_in": "r²SCAN+rVV10", "starting_structure": "a calculated one from the Alexandria database"}, "ground_state": {"method": "r²SCAN+rVV10", "program": "dft", "energy_above_hull_meV_per_atom": 9, "band_gap_eV": 4.86, "band_gap_with_spin_orbit_eV": 4.77, "magnetic_order": "none"}, "notes_on_the_results": {"on_the_method": {"known_error": "In our tests on ten ionic halides to which it gave 4 to 6 eV, HSE06 was 1.1 to 2.6 eV narrower than the measured band gap."}}, "run_times": {"this_property": ["HSE06 single point with band energies, 2 runs (4 atoms): 9 s (32 k-points, bands at 1 k-point) and 12 s (49 k-points, bands at 4 k-points) on 16 vCPUs (AMD EPYC).", "HSE06+SOC single point with band energies (4 atoms, 32 k-points, bands at 1 k-point): 73 s on 16 vCPUs (AMD EPYC).", "Together these used 25 vCPU-minutes."]}}